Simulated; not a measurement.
{"formula": "SrCuCoF6", "space_group": "C2", "property": "band gap and magnetic moments under pressure", "method": {"name": "r²SCAN+U (U = 2.3 eV on Co), from cells of slightly less and more volume with the shape and atoms relaxed, at 0 K", "program": "dft", "known_error": "In our tests of r²SCAN on nine mostly stiff crystals without moments, the gap's dE/d ln V was on average 1.0 eV from the measured one and its dE/dP 7 meV per GPa, though a soft crystal's error per GPa can be many times that, and those tests say nothing of a magnet's slopes."}, "notes": ["The remaining notes are on the crystal's structure and ground state.", "r²SCAN+U can choose the wrong magnetic order, or give one to a crystal that really has none."], "caution": "The crystal's structure or ground state is in some doubt; see the notes after the results.", "structure": {"cell": {"a": 5.507, "b": 8.934, "c": 5.215, "beta": 92.59}, "sites": [["Sr", "2a", 0, 0, 0], ["Cu", "2b", 0, 0.3243, 0.5], ["Co", "2b", 0, 0.6647, 0.5], ["F", "4c", 0.1437, 0.4845, 0.7025], ["F", "4c", 0.1693, 0.8066, 0.7412], ["F", "4c", 0.178, 0.1738, 0.6942]], "relaxed_in": "r²SCAN+U (U = 2.3 eV on Co)", "starting_structure": "a calculated one from the Alexandria database"}, "values": {"gap_slope_with_pressure_meV_per_GPa": -16.4, "gap_slope_with_log_volume_eV": 1.13, "least_direct_gap_slope_with_log_volume_eV": 1.14, "log_moment_slope_with_log_volume": 0.02, "hydrostatic_bulk_modulus_GPa": 68.6}, "ground_state": {"method": "r²SCAN+U", "program": "dft", "energy_above_hull_meV_per_atom": 47, "band_gap_eV": 1.4, "magnetic_order": "antiferromagnetic"}, "notes_on_the_results": {"notes": ["With 2% less and more volume (steps of 0.02 in ln V), and the shape and atoms relaxed, in the same magnetic order, the pressure changes by +1.44 and −1.31 GPa, which is a bulk modulus of 68.6 GPa. Each 1% of volume changes a by 0.28%, b by 0.23% and c by 0.48%, and the angles too.", "The r²SCAN+U gap changes by −20 meV when squeezed and by +25 meV when stretched, so dE/d ln V is 1.13 eV and dE/dP is −16.4 meV per GPa.", "The least direct gap changes by −22 meV when squeezed and by +24 meV when stretched, so its dE/d ln V is 1.14 eV and its dE/dP is −16.6 meV per GPa.", "The integral of the spin density's size, which is 0.45 μB per atom, changes by −0.04% when squeezed and by +0.04% when stretched, so d ln m/d ln V is 0.02.", "The remaining notes are on the crystal's structure and ground state.", "The crystal's relaxation began in space group P312 with 9 atoms in the primitive cell, and didn't keep that symmetry.", "The crystal has moments on Cu, which has no U, and in our tests on such compounds the gap in r²SCAN+U was typically a third of HSE06's."]}, "run_times": {"this_property": ["r²SCAN+U relaxation in a fixed cell, 7 runs (18 atoms, 150 k-points, spin-polarised): from 39 s (1 step) to 76 s (5 steps) on 16 vCPUs (AMD EPYC), summing to 7.0 min.", "r²SCAN+U single point with band energies, 3 runs (18 atoms, 150 k-points, bands at 48 k-points, spin-polarised): 32 to 43 s each on 16 vCPUs, summing to 1.9 min.", "Together these used 2.4 vCPU-hours."]}}